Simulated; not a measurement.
{"formula": "K2MnCl4", "space_group": "P2_1/c", "property": "orbital make-up of the electronic states", "method": {"name": "r²SCAN+U+rVV10 (U = 1.7 eV on Mn), with Löwdin's projections of the states", "program": "our DFT code", "known_error": "In our tests on eleven compounds of Cr to Ni, VASP's U, which acts on other orbitals than our DFT code's, gave the d states 1 to 9 points more of the valence edge, in one made the lowest empty state another band's, and moved the d states' centre up by up to 0.4 eV and the anion's p down by up to 0.6 in the five where those were compared, while another choice of orbitals often changes a share by 10 to 60% of itself."}, "notes": ["Our DFT code projects the states on free atoms' orbitals, made orthogonal by Löwdin's method, and our own script averages over energy, so counts and shares are approximate.", "A shell's centre is the mean energy of the middle 80% of its filled states, over all its element's atoms, and its marks are the means around their 10% and 90% points. Its count includes its share of the bonds, so a formally empty shell has one too.", "Energies are from the valence-band top, and states are counted down to −12 eV, or −17 for K 3p and Cl 3p. A shell may have gaps between its marks, so its centre is a mean and needn't be a level. Weight in a distant band can pull a mark far out, and the centre too.", "The U lowers the filled states of the shell that it acts on and raises the empty ones, so these figures depend on its size.", "The shares of the highest filled and the lowest empty state are means over any states that are degenerate with them. Those within 0.3 eV can differ, since a flatter band nearby can outweigh that state.", "The remaining notes are on the crystal's structure and ground state.", "In our tests on five chlorides and bromides, the gap in r²SCAN with a U was up to 1.5 eV too narrow.", "r²SCAN+U+rVV10 can choose the wrong magnetic order, or give one to a crystal that really has none."], "caution": "Some of these results are doubtful; see the notes after them.", "structure": {"cell": {"a": 6.871, "b": 9.507, "c": 12.711, "beta": 106.78}, "sites": [["K", "4e", 0.0846, 0.0898, 0.3318], ["K", "4e", 0.2713, 0.6437, 0.5075], ["Mn", "4e", 0.3863, 0.1525, 0.6817], ["Cl", "4e", 0.1911, 0.1462, 0.1068], ["Cl", "4e", 0.263, 0.6964, 0.7797], ["Cl", "4e", 0.2859, 0.541, 0.0628], ["Cl", "4e", 0.288, 0.1041, 0.8426]], "relaxed_in": "r²SCAN+U+rVV10 (U = 1.7 eV on Mn)", "starting_structure": "a guess, made by putting other elements into another crystal's structure, and relaxing or resizing it with learned potentials"}, "values": {"filled_shells": {"K 3p": {"electrons_per_atom": 6.0, "centre_eV": -11.77, "lower_mark_eV": -11.8, "upper_mark_eV": -11.7}, "Mn 3d": {"electrons_per_atom": 5.2, "centre_eV": -2.32, "lower_mark_eV": -3.5, "upper_mark_eV": -0.3}, "Cl 3p": {"electrons_per_atom": 5.7, "centre_eV": -1.74, "lower_mark_eV": -3.1, "upper_mark_eV": -0.6}}, "shares_within_0.3_eV_of_the_valence_band_top_percent": {"Cl 3p": 66, "Mn 3d": 33, "the rest": 2}, "shares_within_0.3_eV_of_the_conduction_band_bottom_percent": {"Cl 3p": 5, "the rest": 95}, "shares_of_the_highest_filled_state_percent": {"Cl 3p": 71, "Mn 3d": 28, "the rest": 1}, "shares_of_the_lowest_empty_state_percent": {"Cl 3p": 3, "the rest": 97}, "other_spins_edge_below_the_valence_band_top_eV": 0.88, "other_spins_edge_above_the_conduction_band_bottom_eV": 0.35, "top_and_bottom_have_opposite_spins": false}, "ground_state": {"method": "r²SCAN+U+rVV10", "program": "our DFT code", "energy_above_hull_meV_per_atom": 35, "magnetic_order": "ferromagnetic", "kind_of_order_is_decided_in_this_method": false}, "notes_on_the_results": {"notes": ["The highest energy at which K 3p holds most of the states is −11.61 eV, and the next band begins 8.00 eV above that.", "The rest of the states lies in shells that aren't named, such as most elements' outer s, or in no orbital, as between the atoms. At the conduction-band bottom it is so large that the named shells are a poor description. Most metals' empty p shells aren't projected on, so their neighbours' counts and shares take in part of that weight.", "The remaining notes are on the crystal's structure and ground state.", "Another structure of this formula, one built by analogy with a form of Rb₂MnCl₄, in space group I4/mmm, lies 15 meV per atom below the crystal.", "The magnetic order is undecided, since the lowest states are too close to rank with confidence.", "The gap depends on the order: in r²SCAN+U+rVV10 and on the same k-points, another state, with opposed spins and no net moment, has a gap that is 0.27 eV wider."]}, "run_times": {"this_property": ["Our DFT code, r²SCAN+U+rVV10 single point with density of states (28 atoms, 36 k-points, 270-point k-mesh for the density of states, spin-polarised): 11 min on 16 vCPUs (Intel Xeon)."]}}